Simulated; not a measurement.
{"formula": "Cs3Ca2PuO6", "space_group": "C2/m", "property": "band gap", "method": {"name": "HSE06, without phonons or spin–orbit coupling", "program": "dft", "known_error": "We have no test on such magnets, and in our tests on four magnetic dioxides of actinides HSE06 missed the measured gap by 0.3 eV on average."}, "notes": ["The least direct gap is taken within one spin.", "Spin–orbit coupling, which is left out, splits a partly filled f shell, and may change this gap markedly.", "Coordinates of k are in the reciprocal axes of the conventional cell.", "The remaining notes are on the crystal's structure and ground state.", "A partly filled 5f shell has several states in r²SCAN, and a calculation can end in one that is up to 0.1 eV per atom above the lowest, with another gap and another ranking of the magnetic orders.", "r²SCAN puts the filled 5f levels of plutonium too high and the empty ones too low, so the real gap may be much wider than r²SCAN's, as it was by 1.5 to 2 eV in our tests of three dioxides.", "r²SCAN can choose the wrong magnetic order, or give one to a crystal that really has none."], "caution": "The crystal's structure or ground state is in some doubt; see the notes after the results.", "values": {"band_gap_eV": 2.81, "gap_type": "indirect", "valence_top_at": "zone-boundary point k = (0.5, 0.5, −0.5)", "conduction_bottom_at": "Γ", "least_direct_gap_eV": 2.97, "least_direct_gap_at": "zone-boundary point k = (0.5, 0.5, −0.5)", "band_gap_with_spin_orbit_eV": null}, "structure": {"cell": {"a": 6.156, "b": 10.66, "c": 7.103, "beta": 106.66}, "sites": [["Cs", "2a", 0, 0, 0], ["Cs", "4g", 0, 0.3305, 0], ["Ca", "4h", 0, 0.1665, 0.5], ["Pu", "2d", 0, 0.5, 0.5], ["O", "4i", 0.2546, 0, 0.6694], ["O", "8j", 0.2063, 0.3495, 0.6659]], "relaxed_in": "r²SCAN", "starting_structure": "a calculated one from the Alexandria database"}, "ground_state": {"method": "r²SCAN", "program": "dft", "energy_above_hull_meV_per_atom": 29, "band_gap_eV": 0.97, "band_gap_with_spin_orbit_eV": 0.96, "magnetic_order": "ferromagnetic", "kind_of_order_is_decided_in_this_method": false}, "notes_on_the_results": {"notes": ["Both edges belong to the majority spin.", "HSE06 with spin–orbit coupling isn't set up here for magnets. The change that the coupling makes in r²SCAN would leave a gap of 2.80 eV, but what it does to this partly filled shell there needn't hold in HSE06.", "The remaining notes are on the crystal's structure and ground state.", "The ground state's moments on plutonium are the spins alone, without the orbital moments that spin–orbit coupling brings. The real moments on plutonium, and their order, may be quite different, or they may vanish.", "The magnetic order is undecided, since the lowest states are too close to rank with confidence.", "The gap depends on the order: in r²SCAN and on the same k-points, another state, with opposed spins and no net moment, has a gap that is 0.12 eV wider."]}, "run_times": {"this_property": ["HSE06 single point with band energies, 2 runs (12 atoms, 36 k-points, bands at 4 k-points, spin-polarised): 5.2 to 5.8 min each on 16 vCPUs (Intel Xeon).", "PBEsol+U single point, 3 runs (12 atoms, 18 k-points, spin-polarised): 10 to 57 s each on 4 vCPUs (Intel Xeon), summing to 83 s.", "PBEsol+U search for the lowest filling of the orbitals (12 atoms, 18 k-points, spin-polarised, light settings): 1.7 min on 4 vCPUs (Intel Xeon).", "Together these used 3.1 vCPU-hours."]}}